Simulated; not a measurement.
{"formula": "Na2Sn(BO3)2", "space_group": "R-3", "property": "orbital make-up of the electronic states", "method": {"name": "r²SCAN, with Löwdin's projections of the states", "program": "our DFT code", "known_error": "In our tests on 61 crystals, our DFT code and VASP agreed within 0.05 eV on a centre and 1 point on a share nine times in ten, but another choice of orbitals often changes a share by 10 to 60% of itself, and typically moves a centre by 0.1 eV, or by 0.3 for an early metal's d and 0.7 for a metal's p."}, "notes": ["Our DFT code projects the states on free atoms' orbitals, made orthogonal by Löwdin's method, and our own script averages over energy, so counts and shares are approximate.", "A shell's centre is the mean energy of the middle 80% of its filled states, over all its element's atoms, and its marks are the means around their 10% and 90% points. Its count includes its share of the bonds, so a formally empty shell has one too.", "What a shell has below the lowest energy that is counted, as in the 2s bands of N, O and F, is left out, so its count can be short.", "Energies are from the valence-band top, and states are counted down to −12 eV, or −17 for Sn 5s. A shell may have gaps between its marks, so its centre is a mean and needn't be a level. Weight in a distant band can pull a mark far out, and the centre too.", "The shares of the highest filled and the lowest empty state are means over any states that are degenerate with them. Those within 0.3 eV can differ, since a flatter band nearby can outweigh that state.", "These states are calculated without spin–orbit coupling, which would split Sn 5p.", "The remaining notes are on the crystal's structure and ground state.", "The gap in r²SCAN is typically 20 to 30% too narrow, by our tests."], "caution": "Some of these results are doubtful; see the notes after them.", "values": {"filled_shells": {"Sn 5s": {"electrons_per_atom": 0.6, "centre_eV": -7.18, "lower_mark_eV": -8.1, "upper_mark_eV": -3.1}, "Sn 5p": {"electrons_per_atom": 1.0, "centre_eV": -4.68, "lower_mark_eV": -6.4, "upper_mark_eV": -1.7}, "B 2p": {"electrons_per_atom": 1.0, "centre_eV": -4.16, "lower_mark_eV": -5.8, "upper_mark_eV": -2.3}, "O 2p": {"electrons_per_atom": 5.0, "centre_eV": -2.47, "lower_mark_eV": -5.9, "upper_mark_eV": -0.4}}, "shares_within_0.3_eV_of_the_valence_band_top_percent": {"O 2p": 97, "the rest": 2}, "shares_within_0.3_eV_of_the_conduction_band_bottom_percent": {"Sn 5s": 33, "O 2p": 15, "B 2p": 9, "Sn 5p": 1, "the rest": 43}, "shares_of_the_highest_filled_state_percent": {"O 2p": 98, "the rest": 2}, "shares_of_the_lowest_empty_state_percent": {"Sn 5s": 32, "O 2p": 13, "B 2p": 8, "the rest": 47}}, "structure": {"cell": {"a": 4.972, "c": 16.571}, "sites": [["Na", "6c", 0, 0, 0.1933], ["Sn", "3a", 0, 0, 0], ["B", "6c", 0, 0, 0.4056], ["O", "18f", 0.0313, 0.4239, 0.2581]], "relaxed_in": "r²SCAN", "starting_structure": "a calculated one, made by putting other elements into a structure from the Materials Project or the Crystallography Open Database and relaxing it with the learned potential PET-OMat"}, "ground_state": {"method": "r²SCAN", "program": "our DFT code", "energy_above_hull_meV_per_atom": 0, "magnetic_order": "none"}, "notes_on_the_results": {"notes": ["The rest of the states lies in shells that aren't named, such as most elements' outer s, or in no orbital, as between the atoms. At the conduction-band bottom it is so large that the named shells are a poor description. Most metals' empty p shells aren't projected on, so their neighbours' counts and shares take in part of that weight."]}, "run_times": {"this_property": ["Our DFT code, r²SCAN single point with density of states (11 atoms, 6×6×6 k-mesh, 13×13×13 k-mesh for the density of states): 18 s on 16 vCPUs (Intel Xeon)."]}}